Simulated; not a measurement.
{"material": "amorphous SiO₂/largely crystalline HfO₂ with an oxide layer of 50% Hg and 50% Sc", "family": "dipole layers between amorphous silica and largely crystalline hafnia", "design": {"dopant": "Sc", "codopant": "Hg", "share": 50}, "added_cations_1e14_per_cm2": {"Hg": 3.63, "Sc": 3.63}, "method": "Learned potentials made this structure. NEP89 quenched the two films, and PET-MAD relaxed them, and then, with every mass set to 25 u, melted the middle of the stack at 5000 K, held it at 3200 K for 4.5 ps, cooled it to 1400 K in 9 ps and then to 100 K, and relaxed it. r²SCAN at 500 eV (PAW, Γ point, dipole correction) then relaxed it for up to 12 steps, towards 0.12 eV/Å. Atoms tagged 0 stayed where the potentials put them, and those tagged 2 moved as one body. The undoped stacks' and crystalline oxides' values were calculated beforehand in the DFT code, with the same PAW files. A threshold shift is the vacuum step of a blank, which is the same stack with a layer of HfO₂, less this stack's.", "check_against_measurements": "This method missed its check: for six elements, differences between mean shifts were 0.32 V off, where 0.25 was allowed and predicting no change gives 0.44. That supports a large change's direction, and not its size. The other quantities are unchecked. No measured shift was compared for Hg. Measured with Sc alone, in other stacks: −0.05 V for a whole film of its oxide, with fixed charge taken out (Adachi et al., ECS Transactions 11(4), 157, 2007).", "limits": "There is no silicon channel, gate metal or fixed charge, and the layer was put at the interface by hand. The potentials have no explicit long-range electrostatics. PET-MAD's energies favour large dipoles more than r²SCAN's do, so it probably exaggerates differences between layers. The slab's free faces can set its gap. The melt's height is fixed by an assumed volume for each oxide, which the added thickness mostly repeats.", "note": "This is one small glass. Its step scatters from glass to glass by 0.6 to 1.2 V, depending on the layer, so only the mean of many is a prediction. A state's shares are as the DFT code divides it among the atoms, and another division would give other shares.", "zero_of_the_shifts": "The blank only adds HfO₂ to HfO₂, which should shift nothing, yet its vacuum step lies 0.26 ± 0.05 V from that of the stack with no layer, for an unknown cause. So the zero of these shifts is unsure by about that much, and those from the blank were mostly more negative than the measured ones.", "left_out_of_the_mean_because": "the gap was under 0.2 eV", "r2SCAN": {"vacuum_step_hafnia_less_silica_eV": -1.465, "slab_gap_eV": 0.002, "highest_filled_state_shares": {"O": 0.92, "Si": 0.0, "Hf": 0.04, "Hg": 0.02, "Sc": 0.0}, "lowest_empty_state_shares": {"O": 0.88, "Si": 0.02, "Hf": 0.01, "Hg": 0.08, "Sc": 0.0}, "threshold_shift_V": -0.21, "largest_force_left_eV_per_angstrom": 0.051, "dopants": {"Hg": {"effective_coordination_number": 1.5, "oxygen_bond_angstrom": 2.003, "share_of_its_oxygens_on_Si": 0.83, "share_of_its_oxygens_on_Hf": 0.17}, "Sc": {"effective_coordination_number": 5.24, "oxygen_bond_angstrom": 2.108, "share_of_its_oxygens_on_Si": 0.16, "share_of_its_oxygens_on_Hf": 0.89}}, "Si_O_Si_bridges": 44, "oxygens_on_one_Si": 9, "O_O_bonds": 0}, "structure_from_the_learned_potentials": {"cell_angstrom": [10.5, 10.5, 29.0], "elements": "O O O Si O O O Si Si Si O O O O Si O O O O O O O O O O Si Si O O O Si Si O Si O O Si O O O Si Si Si O Si O O Si O O O O O O O O Si O Si O O Si Si O Si O Si Si O Si O O O Hf O O Hf O O Hf O O O Hf O O Hf Hf Hf O O Hf Hf O O O Hf Hf O O O O O O O Hf O Hf Hf Hf O O O O O O O Hf O O Hf O O Hf O Hf O O O Hf Hf O Hf O O O O O O O O Hf Hf O Hg O O Hg O O Sc Sc Hg Sc O Hg O O O O O Sc", "tags": "100111011010110110000010100110101110001000001010011100100010110000110111221221111112122221112211212222122111121212221111221121111111212112222121111111111111111111", "positions_angstrom": [[3.502, 0.284, 17.182], [8.244, 7.063, 5.184], [1.873, 1.411, 7.004], [6.666, 5.272, 13.784], [1.564, 7.257, 14.09], [2.336, 6.175, 10.144], [1.326, 9.439, 7.273], [6.567, 6.262, 10.781], [9.962, 2.745, 9.654], [7.905, 9.722, 8.48], [6.005, 1.459, 16.259], [9.821, 8.393, 6.462], [2.904, 2.42, 15.17], [9.978, 4.263, 12.59], [4.308, 3.884, 6.393], [2.987, 0.278, 12.128], [5.99, 3.011, 9.844], [9.495, 9.501, 8.809], [7.973, 9.884, 5.269], [5.726, 4.216, 5.669], [7.394, 2.097, 5.537], [3.8, 10.243, 7.498], [8.445, 2.203, 13.071], [7.485, 3.846, 7.586], [7.337, 5.749, 9.448], [7.238, 3.66, 5.973], [0.405, 1.994, 6.753], [0.871, 3.029, 10.354], [6.757, 5.317, 12.16], [1.698, 5.361, 7.74], [6.514, 9.301, 11.309], [2.68, 9.256, 8.12], [3.65, 3.949, 10.536], [3.394, 9.544, 11.179], [8.944, 1.791, 10.499], [7.784, 0.582, 7.599], [1.443, 4.853, 6.209], [3.001, 4.612, 5.698], [4.955, 6.222, 10.553], [8.394, 4.509, 5.194], [8.338, 4.94, 8.444], [3.43, 1.327, 7.393], [1.965, 6.646, 8.679], [0.536, 7.417, 8.736], [5.721, 8.072, 14.22], [4.382, 4.26, 7.997], [9.35, 4.23, 9.453], [0.031, 8.687, 7.865], [7.431, 8.528, 7.441], [2.533, 9.567, 9.741], [4.949, 9.59, 10.811], [10.153, 0.296, 12.299], [0.649, 3.451, 6.116], [0.347, 5.81, 5.406], [7.043, 9.814, 9.766], [4.195, 2.248, 6.306], [9.213, 5.822, 5.721], [9.158, 5.789, 7.348], [3.554, 5.51, 10.963], [9.852, 1.128, 5.873], [3.145, 5.677, 12.515], [9.177, 3.5, 13.733], [8.248, 0.815, 6.045], [3.086, 7.684, 8.06], [8.273, 8.459, 6.026], [10.147, 2.132, 8.148], [2.925, 7.142, 13.254], [4.506, 3.295, 9.299], [3.798, 1.894, 8.865], [8.762, 1.037, 11.949], [3.0, 8.205, 12.031], [7.114, 7.736, 11.056], [9.306, 1.044, 21.54], [5.383, 9.88, 22.241], [5.898, 6.546, 17.109], [4.109, 2.738, 23.438], [5.582, 6.201, 21.928], [5.742, 3.022, 19.719], [9.666, 7.914, 21.21], [10.169, 1.023, 18.531], [1.945, 6.312, 20.128], [4.942, 3.774, 17.226], [7.215, 9.244, 17.942], [3.002, 7.763, 23.184], [6.326, 9.132, 20.464], [1.214, 4.414, 21.745], [5.476, 2.667, 21.898], [7.936, 1.001, 23.076], [0.545, 6.41, 21.728], [0.82, 7.831, 18.024], [2.83, 3.124, 19.277], [2.704, 1.182, 18.676], [2.762, 4.416, 23.047], [3.563, 9.718, 23.633], [8.911, 3.789, 21.239], [7.396, 6.708, 20.868], [0.144, 2.612, 22.005], [2.727, 7.499, 18.596], [6.182, 8.149, 22.73], [7.031, 5.988, 23.425], [3.968, 4.321, 21.402], [6.497, 4.386, 21.521], [5.373, 4.606, 14.539], [8.896, 9.522, 23.038], [1.308, 8.358, 22.275], [8.183, 5.099, 19.799], [9.367, 9.852, 19.588], [5.34, 10.062, 17.11], [4.377, 4.396, 19.226], [8.157, 7.622, 22.599], [3.118, 5.545, 18.107], [9.305, 2.67, 23.558], [6.805, 6.782, 14.429], [1.631, 2.746, 23.61], [1.733, 6.172, 23.489], [1.286, 0.755, 22.07], [4.495, 8.582, 18.46], [6.291, 7.684, 19.021], [5.344, 1.808, 13.525], [5.234, 6.113, 19.803], [10.394, 9.851, 21.476], [4.036, 7.791, 21.526], [9.43, 7.16, 16.192], [4.81, 2.663, 15.12], [6.32, 0.058, 23.816], [6.54, 2.529, 17.925], [2.302, 5.052, 15.497], [8.144, 6.851, 18.474], [10.062, 5.557, 19.915], [1.165, 4.489, 19.237], [1.332, 3.336, 15.941], [4.266, 7.243, 14.231], [8.068, 4.314, 22.923], [0.299, 2.698, 19.853], [6.599, 0.939, 21.511], [0.567, 4.647, 17.38], [2.885, 7.422, 16.581], [6.83, 2.753, 23.406], [9.461, 6.047, 22.935], [3.986, 0.941, 21.562], [4.187, 6.029, 23.447], [9.442, 8.489, 17.754], [2.862, 1.137, 23.209], [5.703, 0.796, 18.721], [5.758, 2.249, 11.677], [5.727, 9.021, 15.487], [7.971, 4.48, 14.418], [10.122, 6.239, 12.205], [5.969, 8.833, 12.88], [7.696, 4.329, 17.979], [4.114, 5.85, 16.192], [7.742, 5.995, 16.635], [10.176, 8.752, 12.119], [1.095, 6.684, 15.994], [8.267, 1.687, 18.59], [1.842, 1.663, 11.353], [7.502, 0.014, 12.0], [1.253, 1.892, 17.461], [9.874, 10.251, 17.042], [1.335, 0.055, 19.488], [10.16, 3.101, 14.948], [7.365, 0.09, 19.637]]}, "structure_after_r2SCAN": {"cell_angstrom": [10.5, 10.5, 29.0], "elements": "O O O Si O O O Si Si Si O O O O Si O O O O O O O O O O Si Si O O O Si Si O Si O O Si O O O Si Si Si O Si O O Si O O O O O O O O Si O Si O O Si Si O Si O Si Si O Si O O O Hf O O Hf O O Hf O O O Hf O O Hf Hf Hf O O Hf Hf O O O Hf Hf O O O O O O O Hf O Hf Hf Hf O O O O O O O Hf O O Hf O O Hf O Hf O O O Hf Hf O Hf O O O O O O O O Hf Hf O Hg O O Hg O O Sc Sc Hg Sc O Hg O O O O O Sc", "tags": "100111011010110110000010100110101110001000001010011100100010110000110111221221111112122221112211212222122111121212221111221121111111212112222121111111111111111111", "positions_angstrom": [[3.925, 0.362, 17.139], [8.244, 7.063, 5.184], [1.873, 1.411, 7.004], [6.904, 5.289, 13.704], [1.764, 7.257, 14.114], [2.378, 6.164, 10.138], [1.326, 9.439, 7.273], [6.622, 6.275, 10.76], [9.987, 2.762, 9.634], [7.905, 9.722, 8.48], [6.425, 1.455, 16.18], [9.821, 8.393, 6.462], [3.252, 2.411, 15.098], [10.116, 4.216, 12.404], [4.308, 3.884, 6.393], [3.066, 0.302, 12.092], [6.044, 2.995, 9.754], [9.495, 9.501, 8.809], [7.973, 9.884, 5.269], [5.726, 4.216, 5.669], [7.394, 2.097, 5.537], [3.8, 10.243, 7.498], [8.695, 2.153, 13.133], [7.485, 3.846, 7.586], [7.363, 5.802, 9.412], [7.238, 3.66, 5.973], [0.405, 1.994, 6.753], [0.936, 3.043, 10.284], [6.896, 5.283, 12.081], [1.698, 5.361, 7.74], [6.598, 9.325, 11.32], [2.68, 9.256, 8.12], [3.726, 3.942, 10.539], [3.461, 9.543, 11.161], [9.037, 1.802, 10.537], [7.784, 0.582, 7.599], [1.443, 4.853, 6.209], [3.001, 4.612, 5.698], [5.011, 6.238, 10.55], [8.394, 4.509, 5.194], [8.338, 4.94, 8.444], [3.43, 1.327, 7.393], [1.965, 6.646, 8.679], [0.536, 7.417, 8.736], [5.921, 8.077, 14.173], [4.382, 4.26, 7.997], [9.347, 4.233, 9.467], [0.031, 8.687, 7.865], [7.431, 8.528, 7.441], [2.572, 9.563, 9.752], [5.022, 9.603, 10.814], [10.344, 0.275, 12.258], [0.649, 3.451, 6.116], [0.347, 5.81, 5.406], [7.066, 9.845, 9.782], [4.195, 2.248, 6.306], [9.213, 5.822, 5.721], [9.158, 5.789, 7.348], [3.617, 5.508, 10.94], [9.852, 1.128, 5.873], [3.248, 5.678, 12.499], [9.427, 3.511, 13.66], [8.248, 0.815, 6.045], [3.086, 7.684, 8.06], [8.273, 8.459, 6.026], [10.147, 2.132, 8.148], [3.097, 7.137, 13.246], [4.542, 3.282, 9.276], [3.798, 1.894, 8.865], [8.94, 1.015, 11.967], [3.105, 8.217, 12.034], [7.148, 7.746, 11.104], [9.792, 1.066, 21.457], [5.869, 9.903, 22.158], [6.295, 6.53, 17.024], [4.595, 2.76, 23.355], [6.068, 6.224, 21.845], [6.248, 3.069, 19.634], [10.158, 7.938, 21.135], [10.599, 1.0, 18.426], [2.384, 6.383, 20.053], [5.356, 3.754, 17.14], [7.637, 9.258, 17.853], [3.488, 7.786, 23.102], [6.765, 9.13, 20.383], [1.7, 4.436, 21.662], [5.962, 2.69, 21.815], [8.422, 1.024, 22.993], [1.031, 6.432, 21.645], [1.188, 7.824, 17.937], [3.288, 3.156, 19.235], [3.119, 1.225, 18.644], [3.248, 4.439, 22.964], [4.049, 9.741, 23.55], [9.381, 3.795, 21.15], [7.894, 6.732, 20.803], [0.63, 2.634, 21.922], [3.116, 7.556, 18.492], [6.668, 8.172, 22.647], [7.517, 6.011, 23.342], [4.455, 4.343, 21.319], [6.983, 4.409, 21.438], [5.652, 4.614, 14.501], [9.382, 9.544, 22.955], [1.794, 8.381, 22.192], [8.619, 5.114, 19.718], [9.8, 9.858, 19.498], [5.739, 10.107, 17.056], [4.844, 4.411, 19.147], [8.643, 7.645, 22.516], [3.545, 5.566, 18.079], [9.791, 2.693, 23.475], [7.038, 6.824, 14.266], [2.117, 2.769, 23.527], [2.219, 6.195, 23.406], [1.772, 0.777, 21.987], [4.903, 8.605, 18.382], [6.7, 7.695, 18.908], [5.713, 1.857, 13.486], [5.755, 6.097, 19.734], [10.88, 9.874, 21.394], [4.522, 7.813, 21.444], [9.789, 7.144, 16.123], [5.156, 2.661, 15.113], [6.806, 0.08, 23.733], [6.995, 2.53, 17.836], [2.683, 5.037, 15.451], [8.549, 6.839, 18.391], [10.51, 5.558, 19.848], [1.626, 4.522, 19.158], [1.684, 3.335, 15.849], [4.49, 7.232, 14.147], [8.554, 4.337, 22.84], [0.778, 2.709, 19.771], [7.086, 0.962, 21.428], [0.995, 4.688, 17.304], [3.261, 7.405, 16.516], [7.316, 2.776, 23.323], [9.947, 6.069, 22.852], [4.472, 0.964, 21.479], [4.673, 6.052, 23.364], [9.811, 8.504, 17.659], [3.348, 1.16, 23.126], [6.149, 0.823, 18.666], [5.93, 2.309, 11.614], [6.008, 8.965, 15.473], [8.244, 4.531, 14.322], [10.336, 6.209, 12.032], [6.056, 8.984, 12.898], [8.144, 4.328, 17.881], [4.482, 5.833, 16.137], [8.142, 5.96, 16.568], [10.412, 8.731, 12.085], [1.411, 6.65, 16.012], [8.713, 1.681, 18.488], [1.948, 1.673, 11.243], [7.697, -0.029, 11.97], [1.676, 1.934, 17.403], [10.305, 10.251, 16.942], [1.776, 0.038, 19.42], [10.482, 3.235, 14.85], [7.816, 0.106, 19.57]]}, "run_times": ["melt and quench of 2 cells with the learned potential PET-MAD, 64 runs (162 atoms): 2,800 to 8,957 s each on 4 vCPUs (AMD EPYC, Intel Xeon).", "r²SCAN relaxation, 122 runs (162 atoms): 133 to 1,452 s each on 16 vCPUs (AMD EPYC, Intel Xeon).", "HSE06 single point, 2 runs (162 atoms): 422 to 810 s each on 16 vCPUs (AMD EPYC, Intel Xeon)."]}